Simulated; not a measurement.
{"formula": "Ag2GeTe2S", "space_group": "Cmc2_1", "property": "spontaneous polarisation and its reversal", "method": {"name": "r²SCAN+rVV10, with a search for a non-polar structure from which the Berry phase could be followed, at 0 K", "program": "The DFT code, with our own scripts for that search", "known_error": "In our tests on eight crystals a second program repeated the reference's energy within about 4 meV per atom, but those references all had sound paths to their crystals, and lay less than 200 meV per atom above them."}, "notes": ["The reference was relaxed with its symmetry held, and is given with its own axes, origin and order of sites.", "The search went on to far references, which take a large shear, or a shift of over 1.2 Å for some atom or 0.56 Å as a root mean square.", "Of two far references that were found, DFT was given only the one that a learned potential, PET-OMat, chose after relaxing each itself. No value here is the potential's.", "The values leave out spin–orbit coupling.", "The remaining notes are on the crystal's structure and ground state.", "r²SCAN+rVV10 puts Cu's and Ag's filled d levels too high, so such a compound's gap is typically 0.6 to 1.1 eV too narrow, and can close."], "caution": "Some of these results are doubtful; see the notes after them.", "values": {"spontaneous_polarisation_μC_per_cm2": null, "switching_barrier_upper_bound_meV_per_atom": null, "polar_well_depth_upper_bound_meV_per_atom": null, "ideal_switching_field_upper_bound_MV_per_cm": null, "reference_energy_above_the_crystal_meV_per_atom": 51.9, "reference_structure": {"space_group": "Cmcm", "cell": {"a": 16.184, "b": 6.672, "c": 5.241}, "sites": [["Ag", "8g", 0.1484, 0.125, 0.25], ["Ge", "4c", 0, 0.6493, 0.25], ["Te", "8g", 0.1704, 0.7043, 0.25], ["S", "4c", 0, 0.294, 0.25]]}}, "structure": {"cell": {"a": 13.102, "b": 7.352, "c": 6.824}, "sites": [["Ag", "8b", 0.1386, 0.1679, 0], ["Ge", "4a", 0, 0.355, 0.4977], ["Te", "8b", 0.1633, 0.1932, 0.3988], ["S", "4a", 0, 0.3616, 0.8517]], "relaxed_in": "r²SCAN+rVV10", "starting_structure": "a calculated one from the Alexandria database"}, "ground_state": {"method": "r²SCAN+rVV10", "program": "dft", "energy_above_hull_meV_per_atom": 59, "magnetic_order": "none"}, "notes_on_the_results": {"notes": ["No polarisation or barrier is given. The reference is a non-polar structure halfway to the reversed crystal, but it has no gap, or one under 0.15 eV, in r²SCAN+rVV10 (whose gaps are usually too narrow). Each atom is taken straight to a nearby place of its kind in the reversed copy, so routes on which a group turns far, and most on which layers slide, aren't tried.", "With no path to it, a reference this high says little of how firmly the crystal is polar, and no depth is given for the polar well.", "A far one, in space group I4/mmm, lies 54.9 meV per atom above the crystal. It gives no polarisation, since it has no gap, or one under 0.15 eV, in r²SCAN+rVV10 (whose gaps are usually too narrow)."]}, "run_times": {"this_property": ["r²SCAN+rVV10 relaxation, 5 runs (12 atoms): from 17 s (72 k-points, 12 steps) to 37 s (72 k-points, 18 steps) on 16 vCPUs (AMD EPYC), summing to 2.0 min.", "r²SCAN+rVV10 single point, 2 runs (12 atoms, 336 k-points): 13 to 17 s each on 16 vCPUs (AMD EPYC).", "The learned potential PET-OMat, screening of polarisation-switching paths (12 atoms, 2 paths): 16 s on 4 vCPUs (Intel Xeon).", "Together these used 41 vCPU-minutes."]}}